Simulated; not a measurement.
{"material": "amorphous Ti₀.₈In₀.₂O₁.₃₈N₀.₃₅ on Si", "family": "amorphous insulators on silicon, germanium and other cubic channels", "design": {"channel": "Si", "host": "Ti", "guest": "In", "share": 0.2, "nitrogen": 0.2}, "what": "one cell of amorphous Ti₀.₈In₀.₂O₁.₃₈N₀.₃₅", "formula": "In8Ti32N14O55", "method": "Quenched from the melt with the learned potential PET-MAD, which also gave the vibrations, and relaxed with its cell in r²SCAN (our DFT code). The gap with vibrations is from one snapshot, so its difference from the gap at rest is noisy. A gap is at Γ. It passes over one filled level for every 20 anions, and up to as many empty ones that are spread over fewer than ten atoms. The optical permittivity is from r²SCAN in VASP.", "check_against_measurements": {"summary": "This method failed its check, against internal photoemission from one group on 12 channels and photoemission from seven groups on silicon. Between channels, a change in the insulator's conduction edge over the channel's valence edge was 0.68 eV off (root mean square), where 0.5 was allowed and predicting no change gives 0.70. A change of insulator was 0.69 eV off for electrons, against 0.64, and 0.87 for holes, against 0.92. Without silica, both were about twice as far off as predicting no change. Against internal photoemission, the conduction edges of insulators other than silica lay 0.5 eV too low on silicon, on average, and 0.5 eV too high on germanium. Barriers for holes were 0.7 eV too high on average, and Al₂O₃'s and HfO₂'s on silicon 0.9 to 2.3 eV too high. Nine of the alloy channels weren't compared, SiGe among them. The channel's gap, which the barrier for electrons subtracts, is unchecked, as are the density, the permittivity and the bonds.", "properties": {}}, "caveats": ["By our own rule, a cell is partly crystallised if its cations' strongest Bragg peak is over half a perfect crystal's. Glassy ones have 0.15 to 0.4 of it, and some lie between.", "The hybrid's gaps of these glasses can miss those of real films by about 2 eV either way. Silica's is 9.9 eV against a measured 8.9 (Afanas'ev and Stesmans, 2000)."], "quench_ps": 15.3, "partly_crystallised": false, "gap_ev": {"r2scan": 2.249, "hse06": 3.123, "dielectric_dependent_pbe0": 3.293, "dielectric_dependent_pbe0_with_vibrations": 3.256}, "cations": {"In": {"anions_around": 4.5, "median_bond_angstrom": 2.181}, "Ti": {"anions_around": 5.375, "median_bond_angstrom": 1.943}}, "largest_force_left_ev_angstrom": 0.033, "structure_from_learned_potential": {"lattice_angstrom": [[11.222, 0.0, 0.0], [0.0, 11.222, 0.0], [0.0, 0.0, 11.222]], "sites_fractional": [["Ti", 0.3472, 0.677, 0.7568], ["In", 0.0942, 0.5243, 0.6872], ["Ti", 0.0676, 0.9804, 0.1016], ["O", 0.4852, 0.7463, 0.2296], ["Ti", 0.0903, 0.7894, 0.8374], ["O", 0.1214, 0.3946, 0.4134], ["Ti", 0.2249, 0.2844, 0.5188], ["O", 0.5242, 0.7167, 0.7458], ["O", 0.1189, 0.4502, 0.8664], ["N", 0.9951, 0.1227, 0.6451], ["O", 0.8976, 0.3057, 0.3001], ["Ti", 0.4895, 0.4319, 0.7834], ["O", 0.5675, 0.3582, 0.9056], ["N", 0.4341, 0.0605, 0.8546], ["O", 0.107, 0.9187, 0.7398], ["O", 0.995, 0.7625, 0.3041], ["Ti", 0.0564, 0.0792, 0.7921], ["O", 0.5873, 0.8109, 0.5215], ["In", 0.4114, 0.5508, 0.0655], ["Ti", 0.3969, 0.1556, 0.7162], ["In", 0.2279, 0.9365, 0.5828], ["Ti", 0.642, 0.7458, 0.866], ["N", 0.2472, 0.1283, 0.6283], ["O", 0.8842, 0.5442, 0.97], ["O", 0.6884, 0.0266, 0.4974], ["N", 0.6665, 0.4822, 0.4379], ["O", 0.8709, 0.8637, 0.5239], ["Ti", 0.1674, 0.2671, 0.1241], ["Ti", 0.282, 0.0441, 0.319], ["O", 0.2626, 0.5947, 0.6572], ["N", 0.6706, 0.133, 0.9436], ["Ti", 0.7179, 0.8791, 0.4366], ["N", 0.6818, 0.8975, 0.2716], ["O", 0.3543, 0.8286, 0.6657], ["Ti", 0.6423, 0.2901, 0.0304], ["O", 0.4084, 0.5504, 0.8566], ["Ti", 0.5158, 0.872, 0.6579], ["O", 0.9134, 0.4479, 0.7553], ["Ti", 0.6365, 0.606, 0.5268], ["O", 0.7872, 0.2328, 0.7269], ["Ti", 0.5752, 0.0045, 0.9273], ["Ti", 0.4064, 0.7389, 0.369], ["O", 0.7611, 0.696, 0.1446], ["O", 0.0124, 0.8245, 0.9792], ["O", 0.4741, 0.0247, 0.6113], ["N", 0.3639, 0.323, 0.7636], ["Ti", 0.8585, 0.8949, 0.9628], ["Ti", 0.2083, 0.3118, 0.816], ["O", 0.8918, 0.5293, 0.2922], ["O", 0.9974, 0.2353, 0.8494], ["O", 0.7795, 0.6389, 0.6366], ["O", 0.7319, 0.1896, 0.1774], ["Ti", 0.1409, 0.81, 0.3532], ["O", 0.2305, 0.2558, 0.9713], ["O", 0.1175, 0.3407, 0.6551], ["O", 0.1274, 0.9789, 0.4209], ["O", 0.139, 0.0215, 0.9643], ["O", 0.4719, 0.6255, 0.4573], ["O", 0.6159, 0.9076, 0.7896], ["N", 0.4597, 0.0945, 0.3453], ["O", 0.3235, 0.8802, 0.4079], ["O", 0.8174, 0.3084, 0.9698], ["Ti", 0.9355, 0.2827, 0.6711], ["O", 0.6875, 0.5729, 0.8557], ["O", 0.6307, 0.2568, 0.4185], ["Ti", 0.8889, 0.1598, 0.2287], ["Ti", 0.3945, 0.253, 0.2477], ["Ti", 0.8142, 0.1755, 0.872], ["N", 0.9991, 0.6868, 0.7344], ["O", 0.0372, 0.3659, 0.0795], ["O", 0.8943, 0.0167, 0.8609], ["O", 0.5136, 0.9555, 0.0831], ["O", 0.1674, 0.906, 0.2117], ["O", 0.5011, 0.2421, 0.5944], ["In", 0.5969, 0.0668, 0.2183], ["Ti", 0.6107, 0.8164, 0.1452], ["Ti", 0.8527, 0.6804, 0.2824], ["Ti", 0.727, 0.5692, 0.032], ["O", 0.5522, 0.4841, 0.6351], ["N", 0.2151, 0.1432, 0.7503], ["O", 0.5107, 0.234, 0.1258], ["O", 0.4656, 0.3878, 0.3303], ["N", 0.2586, 0.1892, 0.3906], ["N", 0.2856, 0.1262, 0.1688], ["O", 0.237, 0.7331, 0.866], ["O", 0.5828, 0.6863, 0.0108], ["O", 0.0452, 0.1387, 0.1649], ["Ti", 0.5562, 0.1223, 0.4848], ["In", 0.2861, 0.4831, 0.3463], ["In", 0.7132, 0.3771, 0.2891], ["Ti", 0.9694, 0.4028, 0.9428], ["N", 0.2716, 0.3673, 0.199], ["O", 0.2542, 0.6696, 0.3356], ["O", 0.9879, 0.5699, 0.5129], ["O", 0.8759, 0.0578, 0.3439], ["N", 0.6739, 0.4428, 0.1166], ["O", 0.8103, 0.7582, 0.8573], ["Ti", 0.9566, 0.7202, 0.5706], ["In", 0.9604, 0.0259, 0.4976], ["O", 0.8987, 0.3409, 0.527], ["O", 0.6942, 0.8778, 0.9954], ["In", 0.3221, 0.0819, 0.9941], ["Ti", 0.9659, 0.4284, 0.4105], ["Ti", 0.8389, 0.5956, 0.781], ["Ti", 0.525, 0.3806, 0.4913], ["O", 0.7555, 0.7018, 0.4085], ["O", 0.3403, 0.3985, 0.511], ["O", 0.9001, 0.9771, 0.1026], ["O", 0.1038, 0.7824, 0.5212]]}, "structure_after_r2scan": {"lattice_angstrom": [[11.0, -0.122, -0.037], [-0.122, 11.371, 0.262], [-0.037, 0.262, 11.352]], "sites_fractional": [["Ti", 0.3497, 0.6701, 0.7456], ["In", 0.0897, 0.5236, 0.6764], ["Ti", 0.0768, 0.0019, 0.1192], ["O", 0.4802, 0.738, 0.223], ["Ti", 0.0936, 0.7799, 0.8219], ["O", 0.1208, 0.397, 0.4122], ["Ti", 0.2265, 0.2861, 0.5162], ["O", 0.5288, 0.7134, 0.7361], ["O", 0.1221, 0.4483, 0.8556], ["N", 0.9881, 0.1224, 0.653], ["O", 0.8872, 0.317, 0.3088], ["Ti", 0.4972, 0.4348, 0.7879], ["O", 0.5752, 0.3481, 0.9035], ["N", 0.4367, 0.0685, 0.8601], ["O", 0.1111, 0.9231, 0.7395], ["O", 0.9991, 0.761, 0.3034], ["Ti", 0.0604, 0.0763, 0.7975], ["O", 0.5997, 0.8131, 0.5276], ["In", 0.3551, 0.5929, 0.0421], ["Ti", 0.4021, 0.1609, 0.7183], ["In", 0.2355, 0.9461, 0.5891], ["Ti", 0.6366, 0.7441, 0.8654], ["N", 0.2477, 0.1342, 0.6313], ["O", 0.8803, 0.5393, 0.9625], ["O", 0.6882, 0.0297, 0.481], ["N", 0.6624, 0.4913, 0.4391], ["O", 0.8725, 0.8697, 0.5305], ["Ti", 0.1679, 0.2756, 0.1157], ["Ti", 0.2802, 0.0467, 0.3241], ["O", 0.2631, 0.5929, 0.6469], ["N", 0.6742, 0.1258, 0.9573], ["Ti", 0.724, 0.8822, 0.4354], ["N", 0.6814, 0.8861, 0.2703], ["O", 0.3553, 0.827, 0.662], ["Ti", 0.6437, 0.2825, 0.033], ["O", 0.408, 0.546, 0.8537], ["Ti", 0.5199, 0.8727, 0.6555], ["O", 0.9076, 0.4454, 0.7572], ["Ti", 0.6341, 0.608, 0.5306], ["O", 0.7826, 0.228, 0.7381], ["Ti", 0.5755, 0.0001, 0.9314], ["Ti", 0.4043, 0.7409, 0.3631], ["O", 0.7558, 0.6885, 0.1448], ["O", 0.0115, 0.7945, 0.9527], ["O", 0.4745, 0.0257, 0.6117], ["N", 0.3705, 0.326, 0.7588], ["Ti", 0.8687, 0.8801, 0.964], ["Ti", 0.2099, 0.3138, 0.8104], ["O", 0.8863, 0.5346, 0.2951], ["O", 0.0011, 0.2327, 0.8493], ["O", 0.7772, 0.6374, 0.6381], ["O", 0.7322, 0.1807, 0.1797], ["Ti", 0.1427, 0.8085, 0.3677], ["O", 0.2361, 0.26, 0.9674], ["O", 0.1169, 0.3403, 0.6521], ["O", 0.1339, 0.9826, 0.433], ["O", 0.1416, 0.021, 0.9727], ["O", 0.4734, 0.6366, 0.4605], ["O", 0.6068, 0.9062, 0.7942], ["N", 0.4606, 0.0936, 0.3426], ["O", 0.3271, 0.8776, 0.4056], ["O", 0.8237, 0.3017, 0.9744], ["Ti", 0.9321, 0.2784, 0.6751], ["O", 0.6773, 0.5696, 0.857], ["O", 0.6315, 0.2629, 0.4191], ["Ti", 0.8849, 0.1775, 0.241], ["Ti", 0.3957, 0.2568, 0.2502], ["Ti", 0.8186, 0.1708, 0.8821], ["N", 0.9933, 0.6814, 0.7256], ["O", 0.0429, 0.378, 0.0737], ["O", 0.8967, 0.0138, 0.8727], ["O", 0.5115, 0.9498, 0.0837], ["O", 0.1706, 0.9208, 0.2295], ["O", 0.5038, 0.2412, 0.5911], ["In", 0.5952, 0.0548, 0.2184], ["Ti", 0.6126, 0.8084, 0.1431], ["Ti", 0.853, 0.6851, 0.2824], ["Ti", 0.7224, 0.5669, 0.0301], ["O", 0.553, 0.4816, 0.6342], ["N", 0.2183, 0.1459, 0.7512], ["O", 0.5074, 0.2285, 0.1264], ["O", 0.4686, 0.3892, 0.3254], ["N", 0.264, 0.1945, 0.3932], ["N", 0.2752, 0.1304, 0.1725], ["O", 0.2423, 0.718, 0.857], ["O", 0.5736, 0.6832, 0.0083], ["O", 0.0292, 0.1553, 0.1555], ["Ti", 0.5563, 0.1251, 0.4813], ["In", 0.2858, 0.4841, 0.3362], ["In", 0.7041, 0.3945, 0.2918], ["Ti", 0.9678, 0.4022, 0.9367], ["N", 0.273, 0.3695, 0.1952], ["O", 0.2509, 0.6686, 0.3383], ["O", 0.9832, 0.5673, 0.5115], ["O", 0.8884, 0.0589, 0.345], ["N", 0.6772, 0.4354, 0.1129], ["O", 0.8035, 0.7518, 0.8561], ["Ti", 0.9371, 0.715, 0.565], ["In", 0.9653, 0.0315, 0.5054], ["O", 0.8946, 0.3406, 0.5315], ["O", 0.6983, 0.8727, 0.9957], ["In", 0.3267, 0.0917, 0.001], ["Ti", 0.9624, 0.4337, 0.4157], ["Ti", 0.8359, 0.5903, 0.7852], ["Ti", 0.525, 0.3816, 0.4928], ["O", 0.7742, 0.7078, 0.4197], ["O", 0.3442, 0.4035, 0.5052], ["O", 0.9258, 0.9367, 0.1051], ["O", 0.0987, 0.7786, 0.5222]]}, "run_times": ["r²SCAN and HSE06 on the channel's crystal in our DFT code (8 atoms): 26 s on 16 vCPUs (Intel Xeon).", "melt, quench and vibrations of the glass with PET-MAD, 6 runs (109 atoms): 823 to 2,716 s each on 4 vCPUs (AMD EPYC, Intel Xeon).", "r²SCAN relaxation of the glass in our DFT code, 6 runs (109 atoms): 201 to 490 s each on 16 vCPUs (AMD EPYC, Intel Xeon).", "levels of the glass in our DFT code, once with HSE06 and twice with dielectric-dependent PBE0, 6 runs (109 atoms): 264 to 1,374 s each on 16 vCPUs (AMD EPYC, Intel Xeon).", "melt and quench of the insulator on the channel with PET-MAD, 10 runs (225 atoms): 664 to 1,146 s each on 16 vCPUs (AMD EPYC, Intel Xeon).", "r²SCAN relaxation of the stack in our DFT code, 10 runs (225 atoms): 151 to 604 s each on 16 vCPUs (AMD EPYC, Intel Xeon)."]}